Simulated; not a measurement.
{"formula": "C23H29O4P", "space_group": "P1", "property": "band gap under pressure", "method": {"name": "r²SCAN+rVV10, from cells of slightly less and more volume with the shape and atoms relaxed, at 0 K", "program": "dft", "known_error": "In our tests of r²SCAN on nine mostly stiff crystals without moments, the gap's dE/d ln V was on average 1.0 eV from the measured one and its dE/dP 7 meV per GPa, though a soft crystal's error per GPa can be many times that."}, "notes": ["Its molecules, chains or layers are only weakly bound to one another, so the modulus, and any slope per GPa, is rough.", "The remaining notes are on the crystal's structure and ground state.", "In a crystal of molecules, the gap in r²SCAN+rVV10 was typically 35 to 45% narrower than by G₀W₀ in our tests."], "structure": {"cell": {"a": 5.806, "b": 8.389, "c": 11.076, "alpha": 82.79, "beta": 86.83, "gamma": 80.71}, "sites": [["C", "1a", 0, 0, 0], ["C", "1a", -0.0119, 0.2299, 0.3452], ["C", "1a", 0.0142, 0.9907, 0.7828], ["C", "1a", 0.0358, 0.0772, 0.4345], ["C", "1a", 0.1059, 0.0324, 0.8858], ["C", "1a", 0.1813, 0.5055, 0.9767], ["C", "1a", 0.1939, 0.2907, 0.2827], ["C", "1a", 0.317, 0.4367, 0.0898], ["C", "1a", 0.3116, 0.5222, 0.6314], ["C", "1a", 0.376, 0.6746, 0.631], ["C", "1a", 0.4017, 0.5709, 0.1475], ["C", "1a", 0.4518, 0.3845, 0.6856], ["C", "1a", 0.5147, 0.3032, 0.061], ["C", "1a", 0.5818, 0.6903, 0.6844], ["C", "1a", 0.6557, 0.4003, 0.7408], ["C", "1a", 0.7093, 0.8827, 0.9091], ["C", "1a", 0.7213, 0.5525, 0.7404], ["C", "1a", 0.7884, 0.7043, 0.3511], ["C", "1a", 0.8025, 0.9237, 0.0117], ["C", "1a", 0.8138, 0.917, 0.794], ["C", "1a", 0.875, 0.9537, 0.4393], ["C", "1a", 0.9523, 0.8285, 0.3517], ["C", "1a", 0.9563, 0.2357, 0.4815], ["H", "1a", 0.0317, 0.595, -0.001], ["H", "1a", 0.0707, 0.0352, 0.0796], ["H", "1a", 0.0861, 0.2868, 0.5241], ["H", "1a", 0.1, 0.0159, 0.6948], ["H", "1a", 0.1286, 0.7672, 0.3747], ["H", "1a", 0.1188, 0.408, 0.9372], ["H", "1a", 0.1519, 0.5121, 0.5886], ["H", "1a", 0.2196, 0.0293, 0.4459], ["H", "1a", 0.2607, 0.0907, 0.8757], ["H", "1a", 0.2561, 0.6669, 0.1636], ["H", "1a", 0.2934, 0.5643, 0.9085], ["H", "1a", 0.2675, 0.782, 0.5892], ["H", "1a", 0.4469, 0.2083, 0.0212], ["H", "1a", 0.4074, 0.2643, 0.6825], ["H", "1a", 0.4854, 0.5238, 0.2329], ["H", "1a", 0.5291, 0.6238, 0.0851], ["H", "1a", 0.5541, 0.8246, 0.9181], ["H", "1a", 0.6096, 0.2488, 0.1417], ["H", "1a", 0.6364, 0.3544, -0.0057], ["H", "1a", 0.6114, 0.7642, 0.3289], ["H", "1a", 0.6957, 0.0145, 0.4235], ["H", "1a", 0.7198, 0.8971, 0.1006], ["H", "1a", 0.7777, 0.6322, 0.4399], ["H", "1a", 0.765, 0.2927, 0.7829], ["H", "1a", 0.7771, 0.2618, 0.5151], ["H", "1a", 0.8477, 0.6205, 0.2839], ["H", "1a", 0.8297, 0.2496, 0.2946], ["H", "1a", 0.8818, 0.5641, 0.7819], ["H", "1a", 0.9676, 0.8955, 0.261], ["P", "1a", 0.6719, 0.8867, 0.6604], ["O", "1a", 0.1393, 0.3664, 0.1713], ["O", "1a", 0.3849, 0.2735, 0.3266], ["O", "1a", 0.4776, 0.0181, 0.6227], ["O", "1a", 0.8818, 0.8661, 0.5621]], "relaxed_in": "r²SCAN+rVV10", "starting_structure": "a measured one from the Crystallography Open Database"}, "values": {"gap_slope_with_pressure_meV_per_GPa": -105, "gap_slope_with_log_volume_eV": 1.08, "least_direct_gap_slope_with_log_volume_eV": 1.01, "hydrostatic_bulk_modulus_GPa": 10.3}, "ground_state": {"method": "r²SCAN+rVV10", "program": "dft", "energy_above_hull_meV_per_atom": 155, "band_gap_eV": 4.4, "magnetic_order": "none"}, "notes_on_the_results": {"notes": ["With 2% less and more volume (steps of 0.02 in ln V), and the shape and atoms relaxed, the pressure changes by +0.23 and −0.19 GPa, which is a bulk modulus of 10.3 GPa. Each 1% of volume changes a by 0.31%, b by 0.31% and c by 0.37%, and the angles too.", "The r²SCAN+rVV10 gap changes by −22 meV when squeezed and by +22 meV when stretched, so dE/d ln V is 1.08 eV and dE/dP is −104.7 meV per GPa.", "The least direct gap changes by −20 meV when squeezed and by +20 meV when stretched, so its dE/d ln V is 1.01 eV and its dE/dP is −97.3 meV per GPa.", "The remaining notes are on the crystal's structure and ground state.", "Its volume ends 5% smaller than in the measured structure from which it began. The calculation leaves out thermal and zero-point expansion."]}, "run_times": {"this_property": ["r²SCAN+rVV10 relaxation in a fixed cell, 9 runs (57 atoms, 84 k-points): from 93 s (6 steps) to 6.2 min (11 steps) on 16 vCPUs, summing to 30 min.", "r²SCAN+rVV10 single point with band energies, 3 runs (57 atoms, 24 k-points): from 22 s (bands at 37 k-points) to 66 s (bands at 61 k-points) on 16 vCPUs (Intel Xeon), summing to 1.9 min.", "Together these used 8.6 vCPU-hours."]}}